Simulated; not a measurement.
{"formula": "Sc4C3", "space_group": "I-43d", "property": "relaxed structure and formation energy", "method": {"name": "r²SCAN", "program": "dft", "known_error": "On alloys and other crystals with few anions or none in our tests, it missed measured formation enthalpies by 0.05 eV per atom and volumes by 1.5% on average. Its competing phases and elements may have used any of our builds. Put on one zero, their energies agreed within 0.13 meV per atom in nine of ten, but about one magnetic run in fifty ended in another state."}, "notes": ["A learned potential took the relaxation's first steps, and DFT finished it. No distortion of lower symmetry was looked for, except any that an order of spins or orbitals brings, so the crystal may be unstable against one.", "The hull is built from a list of measured and predicted phases of these elements, in the same method. Most of those were relaxed by a learned potential and then loosely by DFT, which in a few left the potential's cell as it was.", "In our tests the cohesive energies of 22 transition metals missed by 0.4 eV per atom on average, and a compound carries its elements' errors in proportion.", "The formation energy is relative to hcp Sc (ferromagnetic in r²SCAN, unlike the real metal; the moments lower that metal by about 40 meV per Sc atom) and graphite.", "Our list of phases has no other structure of this formula, so none was compared.", "In an intermetallic compound, boride, carbide or silicide of a transition metal, the gap in r²SCAN can be too wide as well as too narrow."], "caution": "Some of these results are doubtful; see the notes after them.", "values": {"formation_energy_eV_per_atom": -0.641, "energy_above_hull_meV_per_atom": 0, "cohesive_energy_eV_per_atom": 6.21, "band_gap_eV": 0.58, "gap_is_direct": true, "least_direct_gap_eV": 0.58, "density_g_per_cm3": 3.84, "volume_Å3_per_atom": 13.35, "magnetic_order": "none", "dimensions_of_bonding": 3, "is_polar": false, "nearest_neighbours_Å": {"Sc–C": 2.25}, "neighbours": {"Sc": "6 C (3 at 2.25 and 3 at 2.78 Å) and 11 Sc (3 at 2.98, 2 at 3.12 and 6 at 3.28 Å)", "C": "8 Sc (4 at 2.25 and 4 at 2.78 Å)"}, "lowest_mixture_of_other_formulas": [{"formula": "Sc3C2", "space_group": "P-3m1", "share_of_atoms": 0.714, "formation_energy_eV_per_atom": -0.597, "structure_is_from": "Alexandria"}, {"formula": "ScC", "space_group": "Pnma", "share_of_atoms": 0.286, "formation_energy_eV_per_atom": -0.59, "structure_is_from": "Alexandria"}], "energy_above_that_mixture_meV_per_atom": -46}, "structure": {"cell": {"a": 7.203}, "sites": [["Sc", "16c", 0.0491, 0.0491, 0.0491], ["C", "12a", 0.375, 0, 0.25]], "relaxed_in": "r²SCAN", "before_relaxation": {"source": "a calculated one from the Materials Project", "space_group": "I-43d", "cell": {"a": 7.214}, "sites": [["Sc", "16c", 0.0494, 0.0494, 0.0494], ["C", "12a", 0.375, 0, 0.25]]}}, "notes_on_the_results": {"notes": ["With a gap as narrow as this crystal's, r²SCAN can put the wrong valley lowest, as it does in Ge.", "Through its 6 C, Sc shares faces with 5 Sc, edges with 6 Sc, and corners with 15 Sc (Sc–C–Sc 135 to 152°).", "The relaxed crystal is itself among the listed phases, one from the Materials Project, and the Materials Project or the COD lists a sample in its space group.", "No moments survive from a start with parallel spins.", "The band gap is direct, at Γ."]}, "run_times": {"relaxation_and_ground_state": ["r²SCAN single point, 2 runs (14 atoms): 6 s (6×6×6 k-mesh) and 17 s (4×4×4 k-mesh, spin-polarised) on 4 vCPUs (AMD EPYC).", "r²SCAN relaxation (14 atoms, 5×5×5 k-mesh, 5 steps): 16 s on 4 vCPUs (AMD EPYC).", "r²SCAN single point with band energies, 3 runs (14 atoms, 5×5×5 k-mesh): from 4 s (bands at 2 k-points) to 20 s (bands at 47 k-points) on 4 vCPUs (AMD EPYC), summing to 33 s.", "Together these used 4.8 vCPU-minutes."]}}